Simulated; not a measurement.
{"formula": "Mn6Ni16P7", "space_group": "Fm-3m", "property": "magnetocrystalline anisotropy and orbital moments", "method": {"name": "r²SCAN with spin–orbit coupling, in the projected form, by second variation, summed by tetrahedra, without the spins' canting", "program": "dft", "known_error": "On 20 ferromagnetic metals in our tests, given their measured structures and orders, it had the measured easy direction for 16 and the anisotropy constant within a factor of two for 10, but another order can reverse its sign. r²SCAN has no unique form for spins that can tilt. On 60 random magnets with small cells, in the DFT code but with smearing, older PAW data and coarser k-meshes, the spin–orbit part in its multicollinear form, which we trust less, differed from the projected form's by a median of 21%, and had the other sign for 6."}, "notes": ["The anisotropy is for 0 K, and includes the dipolar energy. We haven't tested the orbital moments against measurements.", "An element's sites are numbered as they come in the structure.", "The remaining notes are on the crystal's structure and ground state.", "r²SCAN can give a metal moments that are too large, or that the real one lacks, and can choose the wrong order."], "caution": "Some of these results are doubtful; see the notes after them.", "structure": {"cell": {"a": 10.914}, "sites": [["Mn", "24e", 0.3084, 0, 0], ["Ni", "32f", 0.1169, 0.1169, 0.1169], ["Ni", "32f", 0.3353, 0.3353, 0.3353], ["P", "4a", 0, 0, 0], ["P", "24d", 0, 0.25, 0.25]], "relaxed_in": "r²SCAN", "starting_structure": "a measured one from the Crystallography Open Database"}, "values": {"anisotropy_constant_MJ_per_m3": -0.26, "anisotropy_energy_meV_per_magnetic_atom": -0.086, "easy_plane_at_right_angles_to": "c", "direction_is_clear_of_the_k_point_error": true, "orbital_moments_μB": {"spins along c": {"Mn": 0.014, "Ni1": 0.009, "Ni2": 0.005}, "spins along a": {"Mn": 0.015, "Ni1": 0.011, "Ni2": 0.004}}}, "ground_state": {"method": "r²SCAN", "program": "dft", "energy_above_hull_meV_per_atom": 0, "magnetic_order": "antiferromagnetic"}, "notes_on_the_results": {"notes": ["In the calculated order, spins are opposed in 2/3 of the Mn–Mn pairs at 2.96 Å and in none at 4.18 Å. The real crystal's pattern can be another.", "Spin–orbit coupling is added to the collinear state by second variation. In r²SCAN the spin moments within atomic spheres are Mn ±3.81, Ni1 ±0.25, Ni2 ±0.09 μB.", "The spins lie in the plane at right angles to c. Along c they cost 0.086 meV per magnetic atom more, so K = −0.255 MJ/m³, to within about 0.008 from the k-points and how they are summed. The order has less symmetry than the crystal, and this is for the domain whose spins are reversed by the shortest step along [011] and kept by that along [110].", "In meV per magnetic atom, the energy along a less that along c is made of +0.004 from spin–orbit coupling in second variation with smearing, −0.005 from removing the smearing and −0.085 from the dipolar fields between the atoms (without a sample's shape). Half the change in each element's spin–orbit energy is Mn −0.027, Ni +0.029, P +0.001. That splits what two elements cause together equally between them, and would add up to the first part if second order were exact. The shares leave out what removing the smearing adds, so they are at best a rough guide to which element causes the anisotropy.", "Orbital moments are means over a site's atoms, projected on orthogonalised (Löwdin) atomic orbitals, in second variation, and positive where parallel to the atom's spin.", "The elements' parts nearly cancel, so second variation may be far off a self-consistent result.", "The dipolar part is summed over the spin density of the run without spin–orbit coupling. It leaves out each atom's field on itself, taking an atom to be all the points that lie nearest to it.", "In its projected form, r²SCAN sees the spin density only along the direction that is being tested, so a tilt of the spins away from that direction has no exchange field. Symmetry lets the spins cant when they lie along some of these directions. The projected form leaves out the energy of that canting, which can exceed the whole anisotropy, and reverse its sign.", "The finest k-mesh has 512 points. The directions' energies are summed on it by tetrahedra, which have no smearing but converge more slowly with the k-mesh. The density, the spin and orbital moments and the elements' shares have a Gaussian smearing of 0.1 eV. The PAW data and the cutoff, of 528 eV, are the defaults of the DFT code.", "The remaining notes are on the crystal's structure and ground state.", "In its magnetic order, a distortion strains the crystal by up to 0.3% and shifts atoms by up to 0.08 Å, which is averaged out in the structure that is given."]}, "run_times": {"this_property": ["r²SCAN single point (58 atoms, 64 k-points, spin-polarised): 67 s on 16 vCPUs (Intel Xeon).", "NumPy and SciPy, dipolar sum over the spin density: 42 s on 16 vCPUs (Intel Xeon).", "r²SCAN single point with force-theorem magnetic anisotropy, continued from the converged state, 2 runs (58 atoms, 64 k-points, spin-polarised): 5.8 min and 15 min (512-point k-mesh for the non-self-consistent bands) on 16 vCPUs (Intel Xeon).", "Together these used 6.1 vCPU-hours."]}}